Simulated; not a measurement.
{"formula": "BaCa2(PO4)2", "space_group": "R-3", "property": "orbital make-up of the electronic states", "method": {"name": "r²SCAN, with Löwdin's projections of the states", "program": "our DFT code", "known_error": "In our tests on 61 crystals, our DFT code and VASP agreed within 0.05 eV on a centre and 1 point on a share nine times in ten, but another choice of orbitals often changes a share by 10 to 60% of itself, and typically moves a centre by 0.1 eV, or by 0.3 for an early metal's d and 0.7 for a metal's p."}, "notes": ["Our DFT code projects the states on free atoms' orbitals, made orthogonal by Löwdin's method, and our own script averages over energy, so counts and shares are approximate.", "A shell's centre is the mean energy of the middle 80% of its filled states, over all its element's atoms, and its marks are the means around their 10% and 90% points. Its count includes its share of the bonds, so a formally empty shell has one too.", "What a shell has below the lowest energy that is counted, as in the 2s bands of N, O and F, is left out, so its count can be short.", "Energies are from the valence-band top, and states are counted down to −12 eV, or −17 for Ba 5p. A shell may have gaps between its marks, so its centre is a mean and needn't be a level. Weight in a distant band can pull a mark far out, and the centre too.", "The shares of the highest filled and the lowest empty state are means over any states that are degenerate with them. Those within 0.3 eV can differ, since a flatter band nearby can outweigh that state.", "The rest of the states lies in shells that aren't named, such as most elements' outer s, or in no orbital, as between the atoms. Most metals' empty p shells aren't projected on, so their neighbours' counts and shares take in part of that weight.", "The empty d shells of Ba and Ca are projected on for the shares, and not for the counts.", "The d shells of Ba and Ca are wide enough to take in part of the neighbours' states, so their weight in the filled states can be too high.", "These states are calculated without spin–orbit coupling, which would split Ba 5p.", "The remaining notes are on the crystal's structure and ground state.", "The gap in r²SCAN is typically 20 to 30% too narrow, by our tests."], "structure": {"cell": {"a": 5.35, "c": 19.74}, "sites": [["Ba", "3a", 0, 0, 0], ["Ca", "6c", 0, 0, 0.2046], ["P", "6c", 0, 0, 0.4114], ["O", "6c", 0, 0, 0.3336], ["O", "18f", 0.0281, 0.4472, 0.2284]], "relaxed_in": "r²SCAN", "starting_structure": "a calculated one from the Open Quantum Materials Database"}, "values": {"filled_shells": {"Ba 5p": {"electrons_per_atom": 5.9, "centre_eV": -9.58, "lower_mark_eV": -9.7, "upper_mark_eV": -7.3}, "P 3p": {"electrons_per_atom": 1.0, "centre_eV": -4.67, "lower_mark_eV": -5.2, "upper_mark_eV": -2.9}, "O 2p": {"electrons_per_atom": 5.2, "centre_eV": -2.32, "lower_mark_eV": -5.5, "upper_mark_eV": -0.3}}, "shares_within_0.3_eV_of_the_valence_band_top_percent": {"O 2p": 96, "Ca 3d": 1, "Ba 5d": 1, "the rest": 2}, "shares_within_0.3_eV_of_the_conduction_band_bottom_percent": {"Ca 3d": 80, "Ba 5d": 6, "O 2p": 4, "P 3p": 3, "the rest": 7}, "shares_of_the_highest_filled_state_percent": {"O 2p": 97, "Ca 3d": 1, "the rest": 1}, "shares_of_the_lowest_empty_state_percent": {"Ca 3d": 80, "Ba 5d": 5, "P 3p": 4, "O 2p": 3, "the rest": 7}}, "ground_state": {"method": "r²SCAN", "program": "our DFT code", "energy_above_hull_meV_per_atom": 40, "magnetic_order": "none"}, "notes_on_the_results": {"notes": ["The highest energy at which Ba 5p holds most of the states is −9.46 eV, and the next band begins 1.85 eV above that."]}, "run_times": {"this_property": ["Our DFT code, r²SCAN single point with density of states, 2 runs (13 atoms, 6×6×6 k-mesh, 12×12×12 k-mesh for the density of states): 17 to 20 s each on 16 vCPUs (AMD EPYC).", "Of these, the runs added for the analysis of the shells (methods run: r²SCAN) used 4.5 vCPU-minutes.", "Of these, the runs added for the analysis of the band edges (methods run: r²SCAN) used 5.3 vCPU-minutes.", "A calculation may also rest on runs that weren't added for it."]}}